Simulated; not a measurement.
{"material": "Pm-3m AuZn(110) on P4₂/n Hf₃Ge(110)", "family": "joints between two conductors", "design": {"substrate": "Hf3Ge", "film": "AuZn", "fit": 1}, "method": "One abrupt interface between two stoichiometric slabs in vacuum, at 0 K, with the film strained to the substrate. Indices are on the axes of each space group's standard setting. Each crystal was relaxed beforehand in r²SCAN+rVV10 in VASP. The learned potential PET-MAD ranked its faces and endings, and with D3 chose the arrangement, and but for magnetic metals and some other magnets set the film's thinning and inner displacements and each slab's far face, which DFT holds as they are. r²SCAN+rVV10 in our DFT code (PAW, 480 eV, dipole correction) relaxed up to 6 Å on each side of the interface, and the same atoms of each slab alone, for up to three pairs of endings. The values are those of the pair with the highest work of separation less the cost of its two cuts, which is the potential's less what the bare slabs gain in DFT.", "check_against_measurements": {"summary": "The works were compared with published values for 30 pairs. The 6 pairs of solid elements, whose values rest on estimated surface energies, were 0.27 J/m² off (root mean square), but the 24 of a metal on a carbide, nitride or boride, mostly measured as liquid drops and then raised by 28% (the median by which the solid metals' calculated surface energies exceed their liquids' measured surface tensions), were 1.3 J/m² too high on average, and their differences hardly beat predicting none (1.15 against 1.26 J/m²). The work functions of 41 faces, nearly all of elements, were 0.31 eV off, and 0.11 eV too low on average. Works between other compounds, and the distance, are unchecked. About a fifth of the library was added after this comparison: most of its magnets, ordered alloys and semimetals, every crystal of over 24 atoms, and those with Pr, Nd or a noble gas.", "properties": {"work of separation": {"bar": "missed, with an error in a change of 1.18 J/m², against a bar of 0.45 and 1.44 for predicting no change", "least_change_taken_as_resolved": "1.45 J/m²"}, "contact potential": {"bar": "missed, with an error in a change of 0.41 eV, against a bar of 0.30 and 0.82 for predicting no change", "least_change_taken_as_resolved": "0.45 eV"}}}, "warnings": ["Only those faces of Hf₃Ge that have small cells were tried, so it may have one of lower energy.", "Nothing tests how far the two crystals would react in time, or whether this interface could be grown. Other faces, endings or oxygen contents can give very different values."], "caution": "Some of these results are doubtful; see the notes after them.", "substrate": {"formula": "Hf3Ge", "space_group": "P4_2/n", "lattice_lengths_A": [10.888, 10.888, 5.394], "face": "(110)", "cells_in_the_ending": 1, "outer_planes_before_relaxing": "Hf₄, Hf₄ at 0.5 Å, Hf₂ at 1.7 Å, Ge₂ at 2.2 Å", "on_the_relaxed_bare_face": "each element's outermost atom lies at a depth of 0.0 Å for Hf and 2.3 Å for Ge", "bare_work_function_eV": 3.91}, "film": {"formula": "AuZn", "space_group": "Pm-3m", "lattice_lengths_A": [3.14, 3.14, 3.14], "face": "(110)", "cells_in_the_ending": 1, "outer_planes_before_relaxing": "AuZn, AuZn at 2.2 Å", "on_the_relaxed_bare_face": "each element's outermost atom lies at a depth of 0.0 Å for Zn and 0.1 Å for Au", "note": "The lattice lengths are the unstrained crystal's, and the bare levels the strained film's.", "bare_work_function_eV": 5.01}, "fit": "6 cells of AuZn(110) on 1 of Hf₃Ge(110), with [1-11] along [001], in 83.0 Å² and 136 atoms; the film is strained by +0.1% and −0.8% in the plane and +0.6% along its normal", "values": {"work_of_separation_J_per_m2": 3.82, "shortest_distance_across_A": 2.62, "contact_potential_eV": 1.09}, "standard_errors": {}, "definitions": {"work_of_separation_J_per_m2": "The energy to part the interface into two relaxed slabs, with the film still strained.", "shortest_distance_across_A": "The shortest distance between an atom of the substrate and one of the film.", "contact_potential_eV": "The film's work function less the substrate's, on the bare faces that join."}, "search": ["the learned potential PET-MAD, with D3's dispersion, relaxed 30 placings of 3 pairs of endings, and has a work of separation of 3.85 J/m² for this one", "Hf₃Ge ends, before relaxing and in one cell of its face, in Hf₄, Hf₄ at 0.5 Å, Hf₂ at 1.7 Å, Ge₂ at 2.2 Å", "AuZn ends, before relaxing and in one cell of its face, in AuZn, AuZn at 2.2 Å"], "other_endings": ["in the same DFT with Hf₃Ge ending in Hf₄, Hf₂Ge₂ at 0.5 Å, Ge₂ at 1.1 Å, Hf₂ at 1.6 Å, which ranks 0.80 J/m² behind: contact potential +1.44 eV and work of separation 2.94 J/m², with a bare work function of 3.57 eV for Hf₃Ge and Zn–Ge nearest across (its joined cell's furthest atom, of Zn, moved 1.42 Å; less sure, for a rearranged joined cell)", "in the same DFT with Hf₃Ge ending in Hf₂, Ge₂ at 0.5 Å, Hf₂Ge₂ at 1.1 Å, Hf₄ at 1.6 Å, which ranks 1.39 J/m² behind: contact potential +1.32 eV and work of separation 2.44 J/m², with a bare work function of 3.68 eV for Hf₃Ge and Zn–Ge nearest across (its joined cell's furthest atom, of Au, moved 0.59 Å)"], "bonding": "shortest distance across 2.62 Å (Au–Hf, the film's atom first); contacts within 1.17 times their covalent radii and 0.7 Å of both atoms' shortest: Au–Hf 21.7 per nm² at 2.62–3.38 Å, Zn–Hf 21.7 per nm² at 2.74–3.35 Å", "structure": {"cell_A": [[5.394, 0.0, 0.0], [0.0, 15.397, 0.0], [0.0, 0.0, 40.32]], "symbols": "Hf Hf Ge Ge Hf Hf Ge Ge Hf Hf Hf Hf Hf Hf Hf Hf Ge Ge Hf Hf Ge Ge Hf Hf Hf Hf Hf Hf Hf Hf Hf Hf Hf Hf Ge Ge Hf Hf Ge Ge Hf Hf Hf Hf Hf Hf Hf Hf Ge Ge Hf Hf Ge Ge Hf Hf Hf Hf Hf Hf Hf Hf Hf Hf Au Zn Au Zn Au Zn Au Zn Au Zn Au Zn Au Zn Au Zn Au Zn Au Zn Au Zn Au Zn Au Zn Au Zn Au Zn Au Zn Au Zn Au Zn Au Zn Au Zn Au Zn Au Zn Au Zn Au Zn Au Zn Au Zn Au Zn Au Zn Au Zn Au Zn Au Zn Au Zn Au Zn Au Zn Au Zn Au Zn", "substrate_atoms": 64, "positions_from_the_learned_potential_A": [[5.31, 3.61, 6.61], [2.78, 11.31, 6.61], [3.96, 1.28, 6.83], [4.13, 8.98, 6.83], [1.29, 0.91, 7.44], [1.4, 8.61, 7.44], [1.28, 5.86, 7.4], [1.41, 13.56, 7.4], [4.02, 6.43, 7.83], [4.07, 14.13, 7.83], [2.7, 3.6, 8.06], [5.39, 11.29, 8.06], [0.02, 4.12, 9.54], [2.67, 11.82, 9.54], [4.2, 1.31, 9.64], [3.89, 9.01, 9.63], [1.54, 1.88, 10.02], [1.16, 9.58, 10.02], [1.5, 6.84, 10.03], [1.2, 14.54, 10.03], [4.23, 6.46, 10.62], [3.86, 14.15, 10.62], [2.84, 4.04, 11.18], [5.26, 11.74, 11.18], [2.72, 0.79, 12.34], [5.37, 8.48, 12.34], [0.14, 2.39, 12.42], [2.56, 10.09, 12.42], [2.56, 13.01, 12.8], [0.14, 5.31, 12.8], [5.37, 14.61, 12.88], [2.72, 6.91, 12.88], [5.25, 11.36, 14.07], [2.84, 3.66, 14.07], [3.85, 8.95, 14.57], [4.24, 1.25, 14.57], [1.2, 8.57, 15.17], [1.5, 0.87, 15.17], [1.16, 13.51, 15.2], [1.54, 5.81, 15.2], [3.89, 14.1, 15.56], [4.2, 6.4, 15.61], [2.66, 11.28, 15.64], [0.03, 3.58, 15.67], [0.06, 11.8, 17.25], [2.65, 4.13, 17.32], [4.14, 9.01, 17.35], [3.96, 1.3, 17.34], [1.5, 9.56, 17.73], [1.21, 1.87, 17.73], [1.6, 14.52, 17.75], [1.12, 6.82, 17.81], [4.32, 14.13, 18.28], [3.81, 6.48, 18.41], [2.86, 11.73, 18.69], [5.22, 4.01, 18.83], [2.63, 8.52, 20.11], [0.08, 0.68, 20.05], [5.31, 10.15, 20.04], [2.83, 2.35, 20.04], [2.21, 5.3, 20.24], [0.43, 13.01, 20.25], [5.27, 7.24, 20.68], [2.9, 14.7, 20.51], [4.71, 10.3, 33.61], [3.81, 12.87, 33.71], [2.91, 11.59, 31.39], [0.21, 11.59, 31.42], [4.71, 10.3, 29.2], [3.81, 12.87, 29.2], [2.77, 11.61, 27.02], [0.05, 11.54, 27.06], [4.84, 10.11, 24.81], [3.67, 12.67, 24.75], [2.89, 11.53, 21.38], [0.08, 11.53, 22.67], [1.11, 12.87, 33.61], [0.21, 0.04, 33.71], [4.71, 14.15, 31.39], [2.01, 14.15, 31.42], [1.11, 12.87, 29.2], [0.21, 0.04, 29.2], [4.64, 14.19, 26.97], [1.96, 14.22, 27.0], [0.92, 12.82, 24.98], [0.27, 0.11, 24.8], [4.64, 14.07, 22.66], [1.93, 13.61, 22.82], [4.71, 2.6, 33.61], [3.81, 5.17, 33.71], [2.91, 3.89, 31.39], [0.21, 3.89, 31.42], [4.71, 2.6, 29.2], [3.81, 5.17, 29.2], [2.91, 3.89, 27.0], [0.17, 3.9, 26.95], [4.88, 2.72, 24.53], [3.9, 5.22, 24.76], [2.81, 3.83, 22.57], [0.33, 3.08, 21.39], [2.91, 0.03, 33.61], [2.01, 2.6, 33.71], [1.11, 1.32, 31.39], [3.81, 1.32, 31.42], [2.91, 0.04, 29.2], [2.01, 2.6, 29.2], [1.14, 1.38, 27.01], [3.86, 1.38, 26.88], [2.98, 15.35, 24.76], [2.14, 2.51, 24.76], [1.46, 0.95, 22.52], [4.07, 1.3, 22.49], [1.11, 5.17, 33.61], [0.21, 7.74, 33.71], [4.71, 6.46, 31.39], [2.01, 6.45, 31.42], [1.11, 5.17, 29.2], [0.21, 7.74, 29.2], [4.77, 6.52, 26.92], [2.06, 6.47, 27.02], [1.3, 5.14, 24.88], [0.02, 7.46, 24.25], [5.29, 5.31, 22.48], [2.75, 6.76, 22.49], [2.91, 7.73, 33.61], [2.01, 10.3, 33.71], [1.11, 9.02, 31.39], [3.81, 9.02, 31.42], [2.91, 7.74, 29.2], [2.01, 10.3, 29.2], [1.09, 9.01, 26.96], [3.78, 9.04, 27.01], [2.74, 7.84, 24.83], [2.15, 10.44, 24.65], [1.24, 9.13, 22.51], [3.93, 9.21, 22.52]], "relaxed_positions_A": [[5.31, 3.61, 6.61], [2.78, 11.31, 6.61], [3.96, 1.28, 6.83], [4.13, 8.98, 6.83], [1.29, 0.91, 7.44], [1.4, 8.61, 7.44], [1.28, 5.86, 7.4], [1.41, 13.56, 7.4], [4.02, 6.43, 7.83], [4.07, 14.13, 7.83], [2.7, 3.6, 8.06], [5.39, 11.29, 8.06], [0.02, 4.12, 9.54], [2.67, 11.82, 9.54], [4.2, 1.31, 9.64], [3.89, 9.01, 9.63], [1.54, 1.88, 10.02], [1.16, 9.58, 10.02], [1.5, 6.84, 10.03], [1.2, 14.54, 10.03], [4.23, 6.46, 10.62], [3.86, 14.15, 10.62], [2.84, 4.04, 11.18], [5.26, 11.74, 11.18], [2.72, 0.79, 12.34], [5.37, 8.48, 12.34], [0.14, 2.39, 12.42], [2.56, 10.09, 12.42], [2.56, 13.01, 12.8], [0.14, 5.31, 12.8], [5.37, 14.61, 12.88], [2.72, 6.91, 12.88], [5.25, 11.36, 14.07], [2.84, 3.66, 14.07], [3.85, 8.95, 14.57], [4.24, 1.25, 14.57], [1.2, 8.57, 15.17], [1.5, 0.87, 15.17], [1.16, 13.51, 15.2], [1.54, 5.81, 15.2], [3.89, 14.09, 15.56], [4.19, 6.4, 15.61], [2.66, 11.28, 15.64], [0.03, 3.59, 15.69], [0.06, 11.79, 17.23], [2.65, 4.12, 17.31], [4.13, 8.99, 17.36], [3.95, 1.3, 17.35], [1.48, 9.55, 17.73], [1.2, 1.86, 17.74], [1.58, 14.51, 17.77], [1.12, 6.8, 17.82], [4.3, 14.12, 18.29], [3.8, 6.46, 18.42], [2.85, 11.72, 18.69], [5.21, 3.98, 18.87], [2.61, 8.5, 20.11], [0.08, 0.68, 20.08], [5.25, 10.13, 20.03], [2.82, 2.31, 20.06], [2.2, 5.29, 20.25], [0.43, 12.99, 20.24], [5.25, 7.22, 20.7], [2.89, 14.69, 20.55], [4.73, 10.29, 33.64], [3.83, 12.85, 33.73], [2.93, 11.57, 31.41], [0.23, 11.57, 31.45], [4.73, 10.29, 29.22], [3.83, 12.86, 29.22], [2.77, 11.57, 27.0], [0.04, 11.54, 27.1], [4.89, 10.09, 24.85], [3.7, 12.68, 24.76], [2.83, 11.5, 21.37], [0.03, 11.53, 22.68], [1.13, 12.85, 33.64], [0.23, 0.02, 33.73], [4.73, 14.14, 31.41], [2.03, 14.14, 31.45], [1.13, 12.86, 29.22], [0.23, 0.02, 29.22], [4.64, 14.2, 27.0], [1.96, 14.21, 27.05], [0.92, 12.81, 25.03], [0.24, 0.15, 24.84], [4.68, 14.07, 22.68], [1.96, 13.54, 22.86], [4.73, 2.59, 33.64], [3.83, 5.15, 33.73], [2.93, 3.87, 31.41], [0.23, 3.87, 31.45], [4.73, 2.59, 29.22], [3.83, 5.16, 29.22], [2.88, 3.87, 27.03], [0.15, 3.89, 26.96], [4.94, 2.75, 24.48], [3.9, 5.22, 24.8], [2.83, 3.84, 22.57], [0.37, 3.09, 21.47], [2.93, 0.02, 33.64], [2.03, 2.59, 33.73], [1.13, 1.31, 31.41], [3.83, 1.31, 31.45], [2.93, 0.02, 29.22], [2.03, 2.59, 29.22], [1.14, 1.38, 27.03], [3.87, 1.38, 26.89], [2.97, 15.33, 24.79], [2.18, 2.5, 24.77], [1.44, 0.88, 22.54], [4.04, 1.29, 22.51], [1.13, 5.15, 33.64], [0.23, 7.72, 33.73], [4.73, 6.44, 31.41], [2.03, 6.44, 31.45], [1.13, 5.16, 29.22], [0.23, 7.72, 29.22], [4.84, 6.52, 26.93], [2.13, 6.46, 27.04], [1.31, 5.14, 24.88], [0.07, 7.48, 24.3], [5.26, 5.32, 22.5], [2.68, 6.78, 22.49], [2.93, 7.72, 33.64], [2.03, 10.29, 33.73], [1.13, 9.01, 31.41], [3.83, 9.01, 31.45], [2.93, 7.72, 29.22], [2.03, 10.29, 29.22], [1.13, 9.01, 26.98], [3.81, 9.02, 27.04], [2.78, 7.83, 24.84], [2.2, 10.45, 24.59], [1.21, 9.15, 22.5], [3.91, 9.23, 22.54]], "largest_force_eV_per_A": 0.028}, "notes_on_the_results": {"warnings": ["The joined cell has rearranged, moving an atom of Zn in AuZn by 1.3 Å, and another search could end elsewhere."]}, "run_times": ["structure search with the learned potential PET-MAD and D3 (136 atoms): 224 s on 16 vCPUs (AMD EPYC).", "r²SCAN+rVV10 relaxation of a slab in our DFT code, 7 runs (64 to 136 atoms): 109 to 1,746 s each on 16 vCPUs (Intel Xeon).", "r²SCAN+rVV10 single point of a slab in our DFT code, 7 runs (64 to 136 atoms): 80 to 596 s each on 16 vCPUs (AMD EPYC, Intel Xeon)."]}